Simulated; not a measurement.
{"step": "SiH3N(CH3)2* → N(CH3)2* + SiH3*", "covered_by": "Cl*, 10 in the cell, or 9.0 a nm²", "face": "CoSi₂(111)", "about": "Part of a network of reactions for the thermal atomic layer deposition of CoSi2 on itself. The slab was cut from the crystal at rev-vdW-DF2's lattice (a = 5.349 Å), and is 10.7 Å thick, with its lowest 50% of atoms held and Si outermost. In rev-vdW-DF2 it had the lowest surface energy of 18 endings of 9 low-index faces that aren't polar, each in its smallest cell, at chemical potentials midway between those of the film's equilibria with its two neighbouring solids. In rev-vdW-DF2's tests of this slab with Cl, CO and an adatom, a finer k-mesh than the energies' moved an energy of adsorption by up to 0.02 eV (1.6%), a wider cell (where the site was the same) by 0.01 eV (1.2%), and more held layers by 0.09 eV (7.5%), where the percentages are of those energies' mean size.", "method": "Plane-wave PAW DFT in our DFT code. rev-vdW-DF2 made the structures and vibrations, from starts that learned potentials proposed, and r²SCAN+rVV10, optB88-vdW and RPBE are single points on those structures. optB88-vdW is close kin to rev-vdW-DF2, so their agreement shows little. RPBE has no dispersion, so it binds large fragments too weakly, to the slab and to each other. A star marks what is adsorbed. Energies are electronic, with no zero-point energy unless they say so. PET-MAD ran with D3 dispersion. The slab is Co36Si72, with its lowest 54 atoms held, in a cell of 1.12 nm² by 30 Å, with a dipole correction. Its k-mesh is 2×2 shifted for structures and 3×3 shifted for energies, which are extrapolated from a Gaussian smearing of 0.2 eV. Each energy had a search for lower electronic states. rev-vdW-DF2's also tested for a magnet, and the other methods have spin only where it found one. In a bond or a structure the slab's atoms are marked (s) and the layer's (l), and z is from the slab's highest atom under the layer alone. Atoms count as bonded within 1.22 times the sum of their covalent radii plus 0.1 Å, and hollows of different stacking aren't told apart. Wavenumbers are with the slab held still, so by the reduced mass the stretch of a bond to one of its atoms is too low, by up to about half where that atom is much the lighter. The layer is held still too, so the stretch of a heavy atom's bond to one of its light atoms can be several times too low. The layer's copies are spectators, and whatever the equation names is added to them. Every structure has that same count, which stay whole on the slab but are arranged anew, and its energy is taken against the layer alone, as its own search arranged it, which needn't be the lowest way. What is added can squeeze the spectators into the rest of a small cell, which can cost more than on a wide face at this coverage. Only a metal atom that is added, bare or in a complex, may bond to spectators, and not if one of its ligands is their like. Any other bond to one counts as another species, and so as another step. Whether such a layer would form, or last at a process's temperature, isn't tested here. Each reactant and product is at its lowest found, in a cell of its own with the whole layer. But SiH3N(CH3)2* was sought by landing the free molecule, so a lower form may lie behind a barrier. A path may pass through such a form, and the values still count from the given one.", "the_layer_alone_in_rev-vdW-DF2": {"copies_by_their_bonds": {"Cl to 1 Si": 9, "Cl to 1 Co and 1 Si": 1}, "it_rebuilds_the_face": "It moves atoms of the slab by up to about 1.5 Å."}, "search": "The learned potential PET-MAD began 18 scans and 40 guesses with the bonds half made, tried tops in 128 further arrangements of the spectators, and refined the lowest. DFT tried 2 of its lowest paths, and a lower one may exist. Moves between sites, of the spectators too, are taken to be faster than the step.", "known_errors": ["Against 15 barriers of small molecules on Ru, Rh, Ir and NiAl, derived from measurements (three are those of functionals that match molecular beams, one of them RPBE), the mean absolute error was 0.41 eV (46% of the mean size) in rev-vdW-DF2, 0.50 (55%) in r²SCAN+rVV10, 0.35 (39%) in optB88-vdW and 0.16 (18%) in RPBE. On average rev-vdW-DF2 put the 7 from the gas 0.56 eV (77%) too low, the 5 splittings on the surface 0.29 eV (31%) too low and the 3 recombinations 0.28 eV (22%) too high. In rev-vdW-DF2, 29 differences between them of over 0.2 eV (0.87 on average) were 58% off, and 86% had the right sign. So rev-vdW-DF2 missed our pass mark (0.2 eV and 25%, with differences under 50% off and 85% right in sign). RPBE met it. Trends between faces are barely tested. No measured case had a halogen, a precursor or a large ligand, or was on Mo or a silicide.", "That check is of clean faces. Among spectators only two values were checked, water's binding among O on Ru and CO's barrier to burning among O on Rh (with 0.44 of a layer, against the measured 0.5), and the mean absolute error was 0.18 eV (20% of the mean size) in rev-vdW-DF2, 0.33 (37%) in r²SCAN+rVV10, 0.18 (21%) in optB88-vdW and 0.27 (30%) in RPBE. These are too few for a pass.", "A lower arrangement may exist. A fragment that is no step's reactant has seldom had such a start.", "Of 161 random states and tops on covered faces, a search twice as long from another seed found one lower by over 0.1 eV for 29 (18%), by 1.12 eV at most, and only a higher one for 25. It found one for 1 of the 2 that had none.", "In 14 random cases with no spin in the narrower cells, VASP's r²SCAN+rVV10 gave the saddles' heights over their two ends within 0.008 eV of this program's on average (1.0% of their mean size), and 0.04 eV at worst."], "outcome": "On the lowest proposed path DFT found no saddle, and its products relaxed straight back to the reactants. The path may rise further, so the barrier is a lower bound for it. The top is no stationary point: DFT relaxed it with its reacting coordinates held where PET-MAD's path was highest, and with springs on any other bond within the adsorbate that was about to part.", "top_above_the_reactants_eV": {"covered": {"rev-vdW-DF2": 2.73, "r²SCAN+rVV10": 2.93, "optB88-vdW": 2.5, "RPBE": 3.03, "range": "0.53 eV, 19% of their mean size (0.43 eV without RPBE)"}}, "top_above_the_free_molecule_eV": {"covered": {"rev-vdW-DF2": 2.32, "r²SCAN+rVV10": 2.52, "optB88-vdW": 1.96, "RPBE": 3.16, "range": "1.20 eV, 48% of their mean size (0.56 eV without RPBE)", "signs": "agree"}}, "rates": {"about": "By transition-state theory, at kT/h over the highest in free energy of the top and the two sides, with no tunnelling, diffusion or count of equivalent paths. Where two fragments meet, a constant is per site, and is to be multiplied by both coverages. The adsorbate's atoms vibrate harmonically on a rigid slab, with imaginary modes and those under 50 cm⁻¹ raised to that, which understates the entropy of what is loosely bound. They leave out the layer's own vibrations and the entropy of its arrangements. The products apart have no energy here, so no rise to them is counted.", "°C": [200, 300, 400], "forward": {"rev-vdW-DF2_zero_point_change_to_the_top_eV": -0.11, "rev-vdW-DF2_prefactor_over_the_top_at_300_°C_per_s": "5.8e+12", "log10_rate_constant_per_s": {"rev-vdW-DF2": [-15.2, -10.3, -6.8], "r²SCAN+rVV10": [-17.4, -12.0, -8.3], "optB88-vdW": [-12.8, -8.2, -5.1], "RPBE": [-18.3, -12.9, -9.0], "range": [5.5, 4.7, 3.9], "range_without_RPBE": [4.6, 3.8, 3.2]}}, "from_the_gas": {"about": "Of an ideal gas that is trapped at every collision, and then either leaves or takes this step, on 15 sites a nm². It assumes a free way to where the path begins, which may be a ready hole in the layer, so the real chance may be orders of magnitude lower.", "collisions_per_site_and_s_at_10_Pa": [9300.0, 8500.0, 7800.0], "log10_chance_per_collision_if_the_way_in_is_free": {"rev-vdW-DF2": [-27.4, -23.1, -19.9], "r²SCAN+rVV10": [-29.5, -24.8, -21.4], "optB88-vdW": [-23.5, -19.8, -17.2], "RPBE": [-36.4, -30.5, -26.2], "range": [12.9, 10.7, 9.0], "range_without_RPBE": [6.0, 5.0, 4.2]}}}, "in_rev-vdW-DF2": {"apart": {"SiH3N(CH3)2*": "it lies clear of the slab", "SiH3*": "Si to 1 Co and 3 Si"}, "along_the_path": {"before": {"eV_against_the_top_on_the_structures_mesh": -2.15, "parting_N5–Si10_Å": 1.7, "bonded": "H to 1 Si"}, "top": {"eV_against_the_top_on_the_structures_mesh": 0.0, "parting_N5–Si10_Å": 3.32, "bonded": "Si to 1 Si"}}, "at_the_top": {"bonds_to_the_slab_Å": {"Si10–Si(s)": [2.38]}, "own_bonds_Å": {"C1–N5": 1.43, "N5–C6": 1.43, "Si10–H11": 1.49, "Si10–H12": 1.49, "Si10–H13": 1.49}, "bader_charge_e": 0.32, "bader_charges_e": {"C1": 0.33, "N5": -0.75, "C6": 0.33, "Si10": 2.17}, "work_function_eV": {"the_layer_alone": 5.88, "with_it": 5.4}, "moment_of_the_cell_μB": 0.98, "wavenumbers_cm-1": "16 28 53 60 84 87 106 119 143 168 266 320 428 489 525 770 885 893 901 915 960 1000 1161 1180 1329 1346 1403 1415 1423 1440 2166 2195 2201 2835 2844 2874 2882 3002 3006", "to_the_nearest_spectators_Å": ["H13–Cl(l) 2.93", "H12–Cl(l) 2.94", "H8–Cl(l) 2.98"], "structure_Å": "C1 0.00 0.00 4.88; H2 0.34 0.59 4.00; H3 -1.10 -0.04 4.86; H4 0.34 0.57 5.77; N5 0.56 -1.32 4.84; C6 1.98 -1.32 4.96; H7 2.33 -0.75 5.85; H8 2.45 -0.82 4.09; H9 2.37 -2.35 5.02; Si10 -0.16 -2.77 1.94; H11 0.30 -1.38 2.21; H12 0.76 -3.78 2.52; H13 -1.57 -2.99 2.38; Si(s) -0.03 -2.87 -0.43; Cl(l) -4.28 -2.46 1.41; Cl(l) 1.81 -6.36 1.55; Cl(l) 2.30 0.92 1.68"}}, "notes": ["SiH3N(CH3)2* is bound differently on the clean face (N to 1 Si), so the two faces' values are of unlike states.", "The clean face's top is no saddle.", "In RPBE the reactant lies above the free molecule at this structure, so barriers and rates from that state mean little there."], "notes_on_the_results": {"doubts": ["SiH3N(CH3)2*, with the layer, moves an atom of the slab by about 1.46 Å, so it doesn't simply lie on the face as that was cut.", "The top, with the layer, moves an atom of the slab by about 1.79 Å, so it doesn't simply lie on the face as that was cut.", "The clean face's top moves an atom of the slab by 0.89 Å, so it doesn't simply lie on the face as that was cut.", "Another path has a saddle in rev-vdW-DF2, at +1.39 eV from this top."]}, "run_times": ["a search for a fragment's layers with the learned potential PET-MAD (126 atoms): 2,509 s on 16 vCPUs (AMD EPYC).", "anneals by molecular dynamics, and relaxations with a learned potential, and not DFT (118 atoms): 99 s on one shared H100.", "relaxations with a learned potential, and not DFT (118 atoms): 2 s on one shared H100.", "rev-vdW-DF2 relaxation of a slab in our DFT code, 5 runs (118 atoms): 76 to 284 s each on 16 vCPUs (AMD EPYC, Intel Xeon).", "rev-vdW-DF2 single point on a slab in our DFT code, with a search for lower electronic states, 4 runs (118 to 131 atoms): 38 to 1,906 s each on 16 vCPUs (AMD EPYC, Intel Xeon).", "a search for a fragment's poses with the learned potential PET-MAD (121 atoms): 1,353 s on 16 vCPUs (AMD EPYC).", "a search for a step's saddles with the learned potential PET-MAD, 2 runs (121 to 131 atoms): 2,428 to 7,739 s each on 16 vCPUs (AMD EPYC).", "a search for a fragment's poses among spectators with the learned potential PET-MAD (131 atoms): 957 s on 16 vCPUs (Intel Xeon).", "rev-vdW-DF2 search for a saddle and its ends in our DFT code, with the learned potential PET-MAD choosing the steps, 2 runs (131 atoms): 3,619 to 8,384 s each on 16 vCPUs (Intel Xeon).", "r²SCAN+rVV10 single point on a slab in our DFT code, with a search for lower electronic states (118 atoms): 235 s on 16 vCPUs (AMD EPYC).", "optB88-vdW single point on a slab in our DFT code, with a search for lower electronic states (118 atoms): 89 s on 16 vCPUs (AMD EPYC).", "RPBE single point on a slab in our DFT code, with a search for lower electronic states (118 atoms): 58 s on 16 vCPUs (AMD EPYC).", "r²SCAN+rVV10 single point on a slab in our DFT code, with a search for lower electronic states, 2 runs (131 atoms): 301 to 438 s each on 32 vCPUs (AMD EPYC, Intel Xeon).", "optB88-vdW single point on a slab in our DFT code, with a search for lower electronic states, 2 runs (131 atoms): 138 to 254 s each on 32 vCPUs (AMD EPYC, Intel Xeon).", "RPBE single point on a slab in our DFT code, with a search for lower electronic states, 2 runs (131 atoms): 176 to 177 s each on 32 vCPUs (AMD EPYC).", "rev-vdW-DF2 force constants of an adsorbate by finite differences in our DFT code, 6 runs (131 atoms): 680 to 1,239 s each on 16 vCPUs (AMD EPYC, Intel Xeon).", "rev-vdW-DF2 single point on a slab in our DFT code, with a search for lower electronic states (131 atoms): 220 s on 32 vCPUs (AMD EPYC)."]}